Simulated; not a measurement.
{"material": "monolayer ZrS₃ on As(01-12)", "family": "contacts to monolayer semiconductors", "design": {"channel": "ZrS3", "contact": "As", "face": "(01-12)"}, "system": "monolayer ZrS₃ on As(01-12)", "channel": "ZrS₃", "contact": "As", "contact_structure": "arsenic type", "contact_face": "(01-12)", "method": "One unstrained sheet on a slab of the contact, relaxed in r²SCAN+rVV10 by our DFT code, with 0.1 eV of Gaussian smearing, from a structure that the learned potential PET-MAD had chosen and relaxed. The free sheet's HSE06 band edges, with spin–orbit shifts from r²SCAN in VASP, are placed by the electrostatic potential at the sheet's innermost atoms. The values are the cells' weighted mean.", "check_against_measurements": {"summary": "Against published spectra of 18 monolayers on clean conductors (such as those of Bruix et al.), hole barriers were 0.20 eV off (root mean square, and 0.64 at worst), and the change from one channel to another 0.13 eV off, while three monolayer transistors' electron barriers (Xing et al. and Liu et al.) were 0.16 to 0.63 eV under the calculated ones. The change from one contact to another is much less sure: in those spectra it was 0.23 eV off, no better than predicting no change (0.20), and in devices, mostly of thicker flakes that were calculated as one sheet, it was 0.34 eV off against 0.42, a gain that rests on one laboratory's series, with only 5 of 14 large calculated changes measured at half their size or more. One more measured contact gave no result, as its relaxation didn't settle. A later comparison, with one spectrum each of MoSSe, WSSe, PtTe₂, phosphorene, arsenene and PbI₂ (such as that of Sakano et al.), was worse: their hole barriers were 0.38 eV off (0.73 for phosphorene), and a change of channel 0.41 eV, against 0.73 for predicting none. Beyond those, only the dichalcogenides of Mo and W, PtSe₂, InSe and GaSe were compared. The other properties, the metallic compounds and most of the other contacts weren't.", "properties": {"electron barrier": {"bar": "missed, with an error of 0.23 eV in a change of contact in spectra, against 0.20 for predicting no change, though it met the bar in devices and, over all the spectra, for a change of channel", "least_change_taken_as_resolved": "0.45 eV"}, "hole barrier": {"bar": "missed, with an error of 0.23 eV in a change of contact in spectra, against 0.20 for predicting no change, though it met the bar in devices and, over all the spectra, for a change of channel", "least_change_taken_as_resolved": "0.45 eV"}}, "failed": {"a barrier's change between two contacts, against spectra": "an error in a change of 0.23 eV, against a bar of 0.40 and 0.20 for predicting no change, though it beat that against devices"}}, "limits": "This is an ideal, clean and static contact to an undoped sheet, unlike a metal that is evaporated straight onto one. The free sheet's edges are moved rigidly, which leaves out the contact's screening of the gap and the mixing of their states. Barriers read from transistors can be far lower. Only pure Fe, Co and Ni have spin, and no charge density wave is looked for, though a contact's free top layer can relax into one. The sheet can shift one thin slab's work function by up to about 0.3 eV.", "definitions": "The electron barrier is the sheet's conduction edge less the Fermi level, and the hole barrier the Fermi level less its valence edge. The spacing is between the two facing planes of atoms. The work of separation parts the two without letting either relax.", "free_sheet": {"structure": "ZrSe₃ type", "lattice_A": [3.635, 5.155], "ionisation_energy_eV": 6.634, "electron_affinity_eV": 4.61}, "values": {"electron_barrier_eV": 0.175, "hole_barrier_eV": 1.849, "work_function_of_slab_underside_eV": 4.458, "vacuum_level_change_on_adding_sheet_eV": 0.345, "rigid_work_of_separation_J_per_m2": 0.336, "spacing_between_outer_planes_A": 3.289}, "cells": [{"contact_thickness": "8 planes", "contact_strains": [0.0238, -0.0331], "area_A2": 93.68, "weight": 0.5, "values": {"electron_barrier_eV": 0.154, "hole_barrier_eV": 1.87, "work_function_of_slab_underside_eV": 4.247, "vacuum_level_change_on_adding_sheet_eV": 0.539, "rigid_work_of_separation_J_per_m2": 0.341, "spacing_between_outer_planes_A": 3.248}, "largest_force_eV_per_A": 0.021, "structure_from_learned_potential": {"cell_A": [[3.635, 0.0, 0.0], [0.0, 25.774, 0.0], [0.0, 0.0, 31.553]], "symbols": ["Zr", "Zr", "S", "S", "S", "S", "S", "S", "Zr", "Zr", "S", "S", "S", "S", "S", "S", "Zr", "Zr", "S", "S", "S", "S", "S", "S", "Zr", "Zr", "S", "S", "S", "S", "S", "S", "Zr", "Zr", "S", "S", "S", "S", "S", "S", "As", "As", "As", "As", "As", "As", "As", "As", "As", "As", "As", "As", "As", "As", "As", "As", "As", "As", "As", "As", "As", "As", "As", "As", "As", "As", "As", "As", "As", "As", "As", "As", "As", "As", "As", "As", "As", "As", "As", "As", "As", "As", "As", "As", "As", "As", "As", "As"], "positions_A": [[1.945, 24.121, 22.986], [3.76, 26.698, 20.205], [1.946, 25.676, 18.59], [3.761, 25.152, 24.553], [1.94, 27.743, 18.635], [3.762, 28.24, 24.546], [1.946, 26.697, 22.055], [3.763, 29.277, 21.102], [1.945, 29.276, 22.981], [3.759, 31.855, 20.199], [1.942, 30.831, 18.589], [3.76, 30.307, 24.548], [1.939, 32.899, 18.619], [3.762, 33.392, 24.548], [1.945, 31.851, 22.05], [3.763, 34.429, 21.104], [1.945, 34.428, 22.982], [3.761, 37.007, 20.201], [1.946, 35.968, 18.617], [3.761, 35.459, 24.549], [1.94, 38.037, 18.601], [3.763, 38.545, 24.552], [1.946, 37.004, 22.054], [3.764, 39.582, 21.107], [1.946, 39.58, 22.984], [3.762, 42.162, 20.21], [1.95, 41.117, 18.636], [3.761, 40.612, 24.552], [1.937, 43.187, 18.607], [3.762, 43.705, 24.55], [1.946, 42.161, 22.061], [3.763, 44.741, 21.103], [1.945, 44.74, 22.983], [3.76, 47.32, 20.206], [1.947, 46.291, 18.603], [3.761, 45.772, 24.55], [1.936, 48.361, 18.627], [3.762, 48.86, 24.55], [1.945, 47.318, 22.057], [3.763, 49.897, 21.106], [0.001, 21.85, 15.269], [-0.001, 17.581, 15.266], [-0.001, 13.287, 15.271], [0.001, 8.972, 15.278], [0.0, 4.695, 15.266], [0.001, 0.399, 15.263], [1.818, 3.029, 15.225], [1.819, 24.509, 15.229], [1.819, 20.181, 15.226], [1.816, 15.911, 15.217], [1.817, 11.62, 15.219], [1.819, 7.304, 15.224], [1.817, 19.754, 12.791], [1.817, 15.459, 12.791], [1.817, 11.163, 12.791], [1.817, 6.867, 12.791], [1.817, 2.572, 12.791], [1.817, 24.05, 12.791], [0.0, 0.881, 12.819], [0.0, 22.359, 12.819], [0.0, 18.064, 12.819], [0.0, 13.768, 12.819], [0.0, 9.472, 12.819], [0.0, 5.176, 12.819], [3.635, 18.03, 9.514], [3.635, 13.735, 9.514], [3.635, 9.439, 9.514], [3.635, 5.143, 9.514], [3.635, 0.848, 9.514], [3.635, 22.326, 9.514], [1.817, 24.931, 9.483], [1.817, 20.635, 9.483], [1.817, 16.34, 9.483], [1.817, 12.044, 9.483], [1.817, 7.748, 9.483], [1.817, 3.452, 9.483], [1.817, 16.306, 7.069], [1.817, 12.01, 7.069], [1.817, 7.715, 7.069], [1.817, 3.419, 7.069], [1.817, 24.898, 7.069], [1.817, 20.602, 7.069], [3.635, 23.207, 7.0], [3.635, 18.911, 7.0], [3.635, 14.615, 7.0], [3.635, 10.32, 7.0], [3.635, 6.024, 7.0], [3.635, 1.728, 7.0]]}, "structure_after_dft": {"cell_A": [[3.635, 0.0, 0.0], [0.0, 25.774, 0.0], [0.0, 0.0, 31.553]], "symbols": ["Zr", "Zr", "S", "S", "S", "S", "S", "S", "Zr", "Zr", "S", "S", "S", "S", "S", "S", "Zr", "Zr", "S", "S", "S", "S", "S", "S", "Zr", "Zr", "S", "S", "S", "S", "S", "S", "Zr", "Zr", "S", "S", "S", "S", "S", "S", "As", "As", "As", "As", "As", "As", "As", "As", "As", "As", "As", "As", "As", "As", "As", "As", "As", "As", "As", "As", "As", "As", "As", "As", "As", "As", "As", "As", "As", "As", "As", "As", "As", "As", "As", "As", "As", "As", "As", "As", "As", "As", "As", "As", "As", "As", "As", "As"], "positions_A": [[1.932, 24.121, 22.909], [3.748, 26.7, 20.152], [1.929, 25.661, 18.577], [3.75, 25.155, 24.48], [1.934, 27.731, 18.567], [3.749, 28.241, 24.479], [1.932, 26.699, 22.013], [3.748, 29.277, 21.036], [1.931, 29.276, 22.91], [3.746, 31.854, 20.149], [1.923, 30.818, 18.571], [3.749, 30.311, 24.479], [1.933, 32.89, 18.568], [3.747, 33.396, 24.476], [1.929, 31.853, 22.011], [3.746, 34.43, 21.033], [1.929, 34.431, 22.907], [3.744, 37.006, 20.146], [1.924, 35.975, 18.56], [3.746, 35.466, 24.476], [1.927, 38.048, 18.575], [3.746, 38.551, 24.474], [1.928, 37.007, 22.008], [3.746, 39.585, 21.031], [1.929, 39.586, 22.904], [3.746, 42.164, 20.145], [1.931, 41.133, 18.558], [3.746, 40.621, 24.473], [1.925, 43.206, 18.575], [3.748, 43.706, 24.475], [1.929, 42.163, 22.008], [3.748, 44.742, 21.033], [1.931, 44.741, 22.906], [3.748, 47.322, 20.146], [1.933, 46.283, 18.569], [3.748, 45.776, 24.476], [1.929, 48.354, 18.56], [3.75, 48.859, 24.478], [1.931, 47.32, 22.008], [3.749, 49.897, 21.036], [0.003, 21.862, 15.319], [0.002, 17.574, 15.32], [0.001, 13.286, 15.322], [0.002, 8.978, 15.325], [0.003, 4.688, 15.318], [0.004, 0.395, 15.316], [1.82, 3.044, 15.146], [1.82, 24.522, 15.151], [1.82, 20.215, 15.148], [1.819, 15.928, 15.143], [1.818, 11.64, 15.144], [1.819, 7.334, 15.144], [1.817, 19.754, 12.709], [1.817, 15.459, 12.709], [1.817, 11.163, 12.709], [1.817, 6.867, 12.709], [1.817, 2.572, 12.709], [1.817, 24.05, 12.709], [0.0, 0.881, 12.84], [0.0, 22.359, 12.84], [0.0, 18.064, 12.84], [0.0, 13.768, 12.84], [0.0, 9.472, 12.84], [0.0, 5.176, 12.84], [3.635, 18.03, 9.727], [3.635, 13.735, 9.727], [3.635, 9.439, 9.727], [3.635, 5.143, 9.727], [3.635, 0.848, 9.727], [3.635, 22.326, 9.727], [1.817, 24.931, 9.573], [1.817, 20.635, 9.573], [1.817, 16.34, 9.573], [1.817, 12.044, 9.573], [1.817, 7.748, 9.573], [1.817, 3.452, 9.573], [1.817, 16.306, 7.131], [1.817, 12.01, 7.131], [1.817, 7.715, 7.131], [1.817, 3.419, 7.131], [1.817, 24.898, 7.131], [1.817, 20.602, 7.131], [3.635, 23.207, 7.184], [3.635, 18.911, 7.184], [3.635, 14.615, 7.184], [3.635, 10.32, 7.184], [3.635, 6.024, 7.184], [3.635, 1.728, 7.184]]}}, {"contact_thickness": "10 planes", "contact_strains": [0.0238, -0.0331], "area_A2": 93.68, "weight": 0.5, "values": {"electron_barrier_eV": 0.196, "hole_barrier_eV": 1.828, "work_function_of_slab_underside_eV": 4.67, "vacuum_level_change_on_adding_sheet_eV": 0.151, "rigid_work_of_separation_J_per_m2": 0.331, "spacing_between_outer_planes_A": 3.33}, "largest_force_eV_per_A": 0.017, "structure_from_learned_potential": {"cell_A": [[3.635, 0.0, 0.0], [0.0, 25.774, 0.0], [0.0, 0.0, 34.454]], "symbols": ["Zr", "Zr", "S", "S", "S", "S", "S", "S", "Zr", "Zr", "S", "S", "S", "S", "S", "S", "Zr", "Zr", "S", "S", "S", "S", "S", "S", "Zr", "Zr", "S", "S", "S", "S", "S", "S", "Zr", "Zr", "S", "S", "S", "S", "S", "S", "As", "As", "As", "As", "As", "As", "As", "As", "As", "As", "As", "As", "As", "As", "As", "As", "As", "As", "As", "As", "As", "As", "As", "As", "As", "As", "As", "As", "As", "As", "As", "As", "As", "As", "As", "As", "As", "As", "As", "As", "As", "As", "As", "As", "As", "As", "As", "As", "As", "As", "As", "As", "As", "As", "As", "As", "As", "As", "As", "As"], "positions_A": [[1.812, 10.027, 25.886], [3.628, 12.607, 23.107], [1.813, 11.575, 21.512], [3.627, 11.058, 27.454], [1.807, 13.643, 21.523], [3.63, 14.15, 27.453], [1.813, 12.605, 24.96], [3.631, 15.185, 24.008], [1.813, 15.184, 25.885], [3.628, 17.762, 23.102], [1.813, 16.73, 21.507], [3.629, 16.217, 27.452], [1.806, 18.796, 21.518], [3.629, 19.305, 27.447], [1.813, 17.761, 24.955], [3.63, 20.34, 24.001], [1.812, 20.339, 25.879], [3.626, 22.918, 23.097], [1.812, 21.889, 21.498], [3.628, 21.372, 27.446], [1.804, 23.955, 21.513], [3.627, 24.455, 27.447], [1.812, 22.914, 24.95], [3.628, 25.491, 24.002], [1.81, 25.49, 25.879], [3.625, 28.067, 23.1], [1.812, 27.034, 21.508], [3.625, 26.522, 27.447], [1.804, 29.1, 21.511], [3.627, 29.607, 27.451], [1.811, 28.065, 24.954], [3.628, 30.643, 24.005], [1.81, 30.642, 25.883], [3.626, 33.222, 23.108], [1.812, 32.189, 21.52], [3.625, 31.673, 27.452], [1.804, 34.258, 21.522], [3.628, 34.766, 27.454], [1.811, 33.221, 24.962], [3.629, 35.801, 24.008], [0.001, 21.822, 18.15], [0.001, 17.526, 18.144], [-0.0, 13.209, 18.156], [0.0, 8.937, 18.152], [0.0, 4.641, 18.165], [-0.0, 0.325, 18.178], [1.819, 3.008, 18.045], [1.818, 24.469, 18.054], [1.819, 20.19, 18.048], [1.819, 15.891, 18.05], [1.818, 11.575, 18.047], [1.819, 7.303, 18.036], [1.817, 19.754, 15.565], [1.817, 15.459, 15.565], [1.817, 11.163, 15.565], [1.817, 6.867, 15.565], [1.817, 2.572, 15.565], [1.817, 24.05, 15.565], [0.0, 0.881, 15.576], [0.0, 22.359, 15.576], [0.0, 18.064, 15.576], [0.0, 13.768, 15.576], [0.0, 9.472, 15.576], [0.0, 5.176, 15.576], [3.635, 18.03, 12.657], [3.635, 13.735, 12.657], [3.635, 9.439, 12.657], [3.635, 5.143, 12.657], [3.635, 0.848, 12.657], [3.635, 22.326, 12.657], [1.817, 24.931, 12.496], [1.817, 20.635, 12.496], [1.817, 16.34, 12.496], [1.817, 12.044, 12.496], [1.817, 7.748, 12.496], [1.817, 3.452, 12.496], [1.817, 16.306, 9.828], [1.817, 12.01, 9.828], [1.817, 7.715, 9.828], [1.817, 3.419, 9.828], [1.817, 24.898, 9.828], [1.817, 20.602, 9.828], [3.635, 23.207, 9.769], [3.635, 18.911, 9.769], [3.635, 14.615, 9.769], [3.635, 10.32, 9.769], [3.635, 6.024, 9.769], [3.635, 1.728, 9.769], [0.0, 14.582, 7.223], [0.0, 10.286, 7.223], [0.0, 5.991, 7.223], [0.0, 1.695, 7.223], [0.0, 23.174, 7.223], [0.0, 18.878, 7.223], [1.817, 21.483, 7.0], [1.817, 17.187, 7.0], [1.817, 12.891, 7.0], [1.817, 8.596, 7.0], [1.817, 4.3, 7.0], [1.817, 0.004, 7.0]]}, "structure_after_dft": {"cell_A": [[3.635, 0.0, 0.0], [0.0, 25.774, 0.0], [0.0, 0.0, 34.454]], "symbols": ["Zr", "Zr", "S", "S", "S", "S", "S", "S", "Zr", "Zr", "S", "S", "S", "S", "S", "S", "Zr", "Zr", "S", "S", "S", "S", "S", "S", "Zr", "Zr", "S", "S", "S", "S", "S", "S", "Zr", "Zr", "S", "S", "S", "S", "S", "S", "As", "As", "As", "As", "As", "As", "As", "As", "As", "As", "As", "As", "As", "As", "As", "As", "As", "As", "As", "As", "As", "As", "As", "As", "As", "As", "As", "As", "As", "As", "As", "As", "As", "As", "As", "As", "As", "As", "As", "As", "As", "As", "As", "As", "As", "As", "As", "As", "As", "As", "As", "As", "As", "As", "As", "As", "As", "As", "As", "As"], "positions_A": [[1.811, 10.03, 25.776], [3.628, 12.61, 23.014], [1.81, 11.568, 21.444], [3.628, 11.066, 27.346], [1.811, 13.639, 21.426], [3.628, 14.149, 27.346], [1.811, 12.608, 24.879], [3.628, 15.185, 23.904], [1.811, 15.184, 25.776], [3.628, 17.764, 23.017], [1.81, 16.72, 21.45], [3.628, 16.219, 27.346], [1.811, 18.791, 21.428], [3.628, 19.302, 27.347], [1.811, 17.762, 24.881], [3.628, 20.339, 23.905], [1.811, 20.338, 25.778], [3.628, 22.916, 23.02], [1.811, 21.884, 21.44], [3.628, 21.373, 27.348], [1.81, 23.955, 21.447], [3.628, 24.458, 27.35], [1.811, 22.915, 24.884], [3.628, 25.492, 23.908], [1.811, 25.493, 25.78], [3.628, 28.068, 23.018], [1.811, 27.04, 21.432], [3.628, 26.528, 27.349], [1.811, 29.112, 21.452], [3.628, 29.613, 27.348], [1.811, 28.069, 24.883], [3.628, 30.647, 23.907], [1.811, 30.648, 25.778], [3.628, 33.224, 23.016], [1.811, 32.193, 21.431], [3.628, 31.684, 27.348], [1.811, 34.266, 21.448], [3.628, 34.769, 27.346], [1.811, 33.225, 24.882], [3.628, 35.804, 23.905], [-0.0, 21.835, 18.105], [-0.0, 17.536, 18.107], [-0.0, 13.236, 18.11], [-0.0, 8.947, 18.109], [-0.0, 4.654, 18.113], [-0.0, 0.352, 18.114], [1.817, 3.022, 17.992], [1.817, 24.496, 17.993], [1.817, 20.203, 17.996], [1.817, 15.902, 18.0], [1.817, 11.603, 17.994], [1.817, 7.315, 17.989], [1.817, 19.754, 15.531], [1.817, 15.459, 15.531], [1.817, 11.163, 15.531], [1.817, 6.867, 15.531], [1.817, 2.572, 15.531], [1.817, 24.05, 15.531], [0.0, 0.881, 15.558], [0.0, 22.359, 15.558], [0.0, 18.064, 15.558], [0.0, 13.768, 15.558], [0.0, 9.472, 15.558], [0.0, 5.176, 15.558], [3.635, 18.03, 12.769], [3.635, 13.735, 12.769], [3.635, 9.439, 12.769], [3.635, 5.143, 12.769], [3.635, 0.848, 12.769], [3.635, 22.326, 12.769], [1.817, 24.931, 12.563], [1.817, 20.635, 12.563], [1.817, 16.34, 12.563], [1.817, 12.044, 12.563], [1.817, 7.748, 12.563], [1.817, 3.452, 12.563], [1.817, 16.306, 9.906], [1.817, 12.01, 9.906], [1.817, 7.715, 9.906], [1.817, 3.419, 9.906], [1.817, 24.898, 9.906], [1.817, 20.602, 9.906], [3.635, 23.207, 9.869], [3.635, 18.911, 9.869], [3.635, 14.615, 9.869], [3.635, 10.32, 9.869], [3.635, 6.024, 9.869], [3.635, 1.728, 9.869], [0.0, 14.582, 7.386], [0.0, 10.286, 7.386], [0.0, 5.991, 7.386], [0.0, 1.695, 7.386], [0.0, 23.174, 7.386], [0.0, 18.878, 7.386], [1.817, 21.483, 7.211], [1.817, 17.187, 7.211], [1.817, 12.891, 7.211], [1.817, 8.596, 7.211], [1.817, 4.3, 7.211], [1.817, 0.004, 7.211]]}}], "notes_on_the_results": {"notes": ["in the slab's own method the sheet's conduction edge lies at −0.04 eV from the Fermi level, so with 0.1 eV of smearing electrons enter that band and hold the Fermi level there; the electron barrier uses HSE06's edge with its spin–orbit shift, which lies at +0.21 eV from that one"]}, "run_times": ["starting structure from the learned potential PET-MAD, 2 runs (88 to 100 atoms): 48 to 101 s each on 16 vCPUs (AMD EPYC).", "r²SCAN+rVV10 relaxation in our DFT code (88 atoms): 2,561 s on 16 vCPUs (Intel Xeon).", "r²SCAN+rVV10 single point in our DFT code, 2 runs (88 to 100 atoms): 98 to 145 s each on 60 vCPUs (AMD EPYC).", "r²SCAN+rVV10 single points on the whole and its two parts in our DFT code (88 atoms): 394 s on 16 vCPUs (AMD EPYC).", "r²SCAN+rVV10 relaxation in our DFT code (100 atoms): 1,077 s on 60 vCPUs (Intel Xeon).", "r²SCAN+rVV10 single points on the whole and its two parts in our DFT code (100 atoms): 809 s on 60 vCPUs (Intel Xeon)."]}